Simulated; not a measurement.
{"formula": "Sc3CrO6", "space_group": "R-3", "property": "dielectric response", "method": {"name": "r²SCAN+U (U = 1 eV on Cr) finite displacements for the vibrations and the Born charges, by forces and Berry phases, and HSE06 perturbation theory for the electronic permittivity, at 0 K, in its magnetic order", "program": "dft", "known_error": "In our tests of this method on magnetic insulators in which HSE06 gave a value, most of them with a U, the electronic permittivity was typically 5% from the measured one (12 crystals, whose mean errors reached 10%), and the static one typically 7% (15, many measured at room temperature, whose mean errors reached 21%)."}, "notes": ["Perturbation theory here doesn't take r²SCAN with spin, so the electronic permittivity is HSE06's, on the same structure.", "The indices and the reflectance, at normal incidence, hold well below the gap and above the vibrations, and the polarisability is by Clausius and Mossotti's relation. A single permittivity is a mean over directions, and the single index and the reflectance follow from the mean electronic permittivity. The principal indices are listed lowest first, and the birefringence is their spread.", "Tensors have x along a and y in the plane of a and b, and a Born tensor is that of the atom at its site's listed position, with a row for each direction of the field. An element's sites are numbered in the structure's order.", "The listed frequencies are harmonic, at Γ and transverse, with each degenerate set given once. Stability away from Γ wasn't calculated.", "The remaining notes are on the crystal's structure and ground state.", "In our tests on oxides, the gap in r²SCAN with a U missed measured ones by 0.5 eV on average, and was about as often too wide as too narrow.", "r²SCAN+U can choose the wrong magnetic order, or give one to a crystal that really has none."], "caution": "The crystal's structure or ground state is in some doubt; see the notes after the results.", "structure": {"cell": {"a": 8.773, "c": 10.225}, "sites": [["Sc", "18f", 0.0426, 0.2673, 0.2051], ["Cr", "3a", 0, 0, 0], ["Cr", "3b", 0, 0, 0.5], ["O", "18f", 0.0247, 0.2087, 0.4009], ["O", "18f", 0.0274, 0.1867, 0.8784]], "relaxed_in": "r²SCAN+U (U = 1 eV on Cr)", "starting_structure": "a calculated one from the Alexandria database"}, "values": {"static_permittivity": 13.0, "electronic_permittivity": 4.13, "ionic_permittivity": 8.89, "refractive_index": 2.03, "principal_refractive_indices": [2.017, 2.038, 2.038], "birefringence": 0.021, "reflectance_below_the_gap": 0.116, "electronic_polarisability_Å3_per_formula_unit": 13.8, "static_permittivity_tensor": [[13.4, 0, 0], [0, 13.4, 0], [0, 0, 12.3]], "electronic_permittivity_tensor": [[4.15, 0, 0], [0, 4.15, 0], [0, 0, 4.07]], "born_charges_e": [{"site": "Sc", "mean": 3.76, "tensor": [[4.0, 0.01, 0.08], [0.04, 3.6, 0], [-0.06, -0.1, 3.68]]}, {"site": "Cr1", "mean": 3.05, "tensor": [[2.69, -0.01, 0], [0.01, 2.69, 0], [0, 0, 3.76]]}, {"site": "Cr2", "mean": 3.15, "tensor": [[3.54, 0.18, 0], [-0.18, 3.54, 0], [0, 0, 2.36]]}, {"site": "O1", "mean": -2.39, "tensor": [[-2.01, 0.02, -0.09], [0.08, -2.31, 0.45], [0.07, 0.4, -2.84]]}, {"site": "O2", "mean": -2.4, "tensor": [[-2.52, 0.14, -0.2], [0.1, -2.83, 0.35], [-0.22, 0.42, -1.85]]}], "infrared_active_frequencies_cm-1": [167, 175, 223, 245, 288, 315, 330, 350, 363, 383, 404, 405, 420, 434, 470, 475, 533, 536, 601, 635], "permittivity_that_each_adds": [0.03, 0.02, 0.04, 0.12, 0.37, 1.81, 0.07, 0.08, 0.54, 0.0, 1.38, 1.09, 0.13, 1.11, 0.75, 0.75, 0.06, 0.32, 0.12, 0.08], "other_optical_frequencies_cm-1": [216, 237, 254, 274, 317, 323, 336, 372, 391, 402, 421, 435, 447, 512, 569, 638, 663, 698], "highest_polar_longitudinal_frequency_cm-1": 756}, "ground_state": {"method": "r²SCAN+U", "program": "dft", "energy_above_hull_meV_per_atom": 0, "magnetic_order": "ferromagnetic", "kind_of_order_is_decided_in_this_method": false}, "notes_on_the_results": {"notes": ["Of the 8.89 that the ions add to the mean permittivity, 1.81 comes from the vibration at 315 cm⁻¹ (kinetic energy 44% O, 32% Sc and 24% Cr), 1.38 from that at 404 cm⁻¹ (64% O, 20% Cr and 16% Sc) and 1.11 from that at 434 cm⁻¹ (59% O, 25% Cr and 16% Sc). The lowest vibration that adds 0.1 or more is at 245 cm⁻¹ (66% Sc, 17% O and 17% Cr), and adds 0.12. The polar vibrations' mean frequency, weighted by what each adds and taken over inverse squares, is 382 cm⁻¹.", "The lowest optical vibration's kinetic energy is 58% Sc, 28% O and 14% Cr, and the highest one's 98% O.", "The structure's symmetry forbids piezoelectricity.", "For comparison, the crystal was relaxed again and calculated wholly in PBEsol, with a U of 2.8 eV on Cr. Its volume there is 1.2% smaller. Its gap on the k-mesh is then 2.90 eV. That gives a mean electronic permittivity of 4.90 and a static one of 14.0, with the lowest vibration at 163 cm⁻¹. That relaxation, and any run in PBEsol with phonons or Berry phases, count in this record's times, but not in its values.", "The remaining notes are on the crystal's structure and ground state.", "The magnetic order is undecided, since the lowest states are too close to rank with confidence.", "The gap depends on the order: in r²SCAN+U and on the same k-points, another state, with opposed spins and no net moment, has a gap that is 0.24 eV wider."]}, "run_times": {"this_property": ["r²SCAN+U finite-difference Γ-point phonons with their ground state (20 atoms, 54 k-points, spin-polarised): 4.8 min on 16 vCPUs (AMD EPYC).", "r²SCAN+U single point with Berry-phase polarisation (20 atoms, 4×4×4 k-mesh, spin-polarised): 70 s on 4 vCPUs (Intel Xeon).", "r²SCAN+U single point with Berry-phase polarisation, 20 runs (20 atoms, 4×4×4 k-mesh, spin-polarised): 37 to 83 s each on 16 vCPUs, summing to 17 min.", "HSE06 single point (20 atoms, 3×3×3 k-mesh, spin-polarised): 19 s on 16 vCPUs (AMD EPYC).", "HSE06 DFPT permittivity and Born charges with their ground state (20 atoms, 3×3×3 k-mesh, spin-polarised): 3.8 min on 32 vCPUs (AMD EPYC).", "PBEsol+U single point (20 atoms, 54 k-points, spin-polarised): 14 s on 4 vCPUs (Intel Xeon).", "PBEsol+U single point (20 atoms, 196 k-points, spin-polarised): 7 s on 16 vCPUs (AMD EPYC).", "PBEsol+U relaxation (20 atoms, 54 k-points, spin-polarised, 5 steps): 8 s on 16 vCPUs (AMD EPYC).", "PBEsol+U single point with band energies, 3 runs (20 atoms, 196 k-points, spin-polarised): from 11 s (bands at 30 k-points) to 26 s (bands at 38 k-points) on 16 vCPUs, summing to 49 s.", "PBEsol+U DFPT Γ-point phonons, permittivity and Born charges with their ground state (20 atoms, 81 k-points, spin-polarised): 5.2 min on 16 vCPUs (AMD EPYC).", "Together these used 9.8 vCPU-hours."]}}